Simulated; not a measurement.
{"formula": "In3(BF4)F2", "space_group": "Cmcm", "property": "Seebeck coefficient against doping and temperature", "of": {"carriers": "holes"}, "method": {"name": "Boltzmann equation at a constant relaxation time, on r²SCAN's bands with spin–orbit coupling and without rVV10", "program": "The DFT code and BoltzTraP2 26.3.1", "known_error": "In our only tests with gaps over 1 eV in r²SCAN, on three oxides and TiCoSb, whose gaps reach 2.2 eV, it fell short of all 14 measured coefficients, typically by a third."}, "notes": ["BoltzTraP2 interpolated the bands from 303 k-points that symmetry leaves distinct, and misses further points near the edges by about 1 meV.", "Each mass is that of one parabolic band with as many holes and the same conductivity or Seebeck coefficient.", "The values without an axis are for grains of all orientations side by side.", "While one sign of carrier conducts, the coefficient depends on how the relaxation time changes with energy, and not on its length. The second set of values has scattering in proportion to the density of states, which in doped crystals missed measurements by more, nearly always falling short, and sometimes had the wrong sign.", "The highest power factor is sought among the dopings of 10¹⁷ to 10²¹ per cm³ that give the coefficient the carriers' own sign, and leave the Fermi level within 0.5 eV of the gap.", "Doping only moves the Fermi level in the static crystal's bands, which is crude at 10²¹ per cm³. Phonon drag and polarons are left out, and whether the crystal can be so doped or so heated isn't calculated.", "The remaining notes are on the crystal's structure and ground state.", "The gap of a halide in r²SCAN+rVV10 is typically 25 to 35% too narrow, by our tests."], "values": {"net_doping_per_cm3": [1e+18, 1e+19, 1e+20, 1e+21], "seebeck_coefficient_microvolt_per_K": {"300 K": [573, 375, 183, 42], "600 K": [646, 448, 252, 84], "900 K": [691, 493, 296, 116]}, "seebeck_coefficient_with_scattering_by_density_of_states_microvolt_per_K": {"300 K": [532, 336, 154, 5], "600 K": [610, 412, 217, 48], "900 K": [654, 456, 259, 83]}, "seebeck_coefficient_by_axis_microvolt_per_K": {"a": {"300 K": [554, 356, 161, 64], "600 K": [630, 431, 237, 103], "900 K": [687, 489, 294, 128]}, "b": {"300 K": [568, 370, 182, 13], "600 K": [633, 435, 237, 34], "900 K": [662, 464, 265, 65]}, "c": {"300 K": [578, 381, 188, 42], "600 K": [651, 453, 256, 83], "900 K": [694, 496, 299, 116]}}, "conductivity_over_relaxation_time_1e18_per_ohm_m_s": {"300 K": [0.028, 0.28, 2.7, 19], "600 K": [0.024, 0.24, 2.3, 18], "900 K": [0.021, 0.21, 2.0, 17]}, "conductivity_over_relaxation_time_by_axis_1e18_per_ohm_m_s": {"a": {"300 K": [0.017, 0.17, 1.5, 7.2], "600 K": [0.012, 0.12, 1.1, 8.1], "900 K": [0.01, 0.1, 0.97, 8.0]}, "b": {"300 K": [0.0061, 0.061, 0.57, 3.8], "600 K": [0.005, 0.05, 0.48, 3.0], "900 K": [0.0039, 0.039, 0.38, 2.4]}, "c": {"300 K": [0.062, 0.61, 6.0, 47], "600 K": [0.055, 0.55, 5.4, 44], "900 K": [0.049, 0.49, 4.8, 40]}}, "fermi_level_below_the_valence_band_top_eV": {"300 K": [-0.11, -0.05, 0.02, 0.18], "600 K": [-0.28, -0.16, -0.03, 0.17], "900 K": [-0.46, -0.28, -0.09, 0.15]}, "conductivity_mass_in_electron_masses": {"300 K": [1.0, 1.0, 1.0, 1.5], "600 K": [1.2, 1.2, 1.2, 1.5], "900 K": [1.3, 1.3, 1.4, 1.7]}, "seebeck_mass_in_electron_masses": {"300 K": [1.8, 1.8, 1.8, 1.4], "600 K": [1.6, 1.6, 1.6, 1.5], "900 K": [1.5, 1.5, 1.5, 1.4]}, "highest_power_factor_over_relaxation_time_1e10_W_per_m_K2_s": {"300 K": 9.1, "600 K": 18, "900 K": 26}, "doping_at_that_power_factor_per_cm3": {"300 K": 1e+20, "600 K": 3e+20, "900 K": 5e+20}, "seebeck_coefficient_at_that_power_factor_microvolt_per_K": {"300 K": 164, "600 K": 168, "900 K": 171}, "gap_of_these_bands_eV": 2.18}, "structure": {"cell": {"a": 8.634, "b": 15.409, "c": 5.598}, "sites": [["In", "4c", 0, 0.0933, 0.25], ["In", "8g", 0.2529, 0.8801, 0.25], ["B", "4c", 0, 0.6374, 0.25], ["F", "8e", 0.1577, 0, 0], ["F", "8f", 0, 0.4159, 0.5444], ["F", "8g", 0.1334, 0.688, 0.25]], "relaxed_in": "r²SCAN+rVV10", "starting_structure": "a calculated one from the Alexandria database"}, "ground_state": {"method": "r²SCAN+rVV10", "program": "dft", "energy_above_hull_meV_per_atom": 74, "magnetic_order": "none"}, "notes_on_the_results": {"notes": ["The bands have a gap of 2.18 eV, against a gap of 2.20 eV without spin–orbit coupling.", "Within 0.3 eV of their top, the valence bands have maxima at a point near k = (0.62, 0, 0) (2 valleys) and at a point near k = (0.37, 0, 0) (2 valleys, 0.17 eV lower). Here k is in the reciprocal axes of the conventional cell. Valleys with a barrier of under 15 meV between them count as one."]}, "run_times": {"this_property": ["r²SCAN single point, 2 runs (20 atoms): 10 s (24 k-points) and 23 s (120 k-points) on 4 vCPUs (AMD EPYC).", "r²SCAN single point with band energies, 2 runs (20 atoms, 24 k-points): 7 s (bands at 27 k-points) and 12 s (bands at 47 k-points) on 16 vCPUs (AMD EPYC).", "r²SCAN single point with band energies (20 atoms, 24 k-points, bands at 17 k-points): 15 s on 4 vCPUs (AMD EPYC).", "r²SCAN+SOC single point with band energies, 3 runs (20 atoms, 24 k-points): from 43 s (bands at 27 k-points) to 2.6 min (bands at 176 k-points) on 16 vCPUs (Intel Xeon), summing to 5.3 min.", "BoltzTraP2, band interpolation and Boltzmann transport (20 atoms, 8 bands, 303 irreducible k-points): 6 s on 4 vCPUs (AMD EPYC).", "BoltzTraP2, band interpolation and search for valleys (20 atoms, 8 bands, 303 irreducible k-points): 3 s on 4 vCPUs (AMD EPYC).", "Together these used 94 vCPU-minutes."]}}